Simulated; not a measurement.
{"formula": "Rh3IrCu", "space_group": "P-1", "property": "plasma frequency and Fermi velocity", "method": {"name": "r²SCAN", "program": "The DFT code and BoltzTraP2 26.3.1", "known_error": "In our tests on 28 metals, its plasma frequencies missed the measured ones by 13% in the median and were mostly too high, most of all in the magnets Fe and FeSn, at 1.7 and 2.6 times the measured."}, "notes": ["BoltzTraP2 interpolated the bands from 13828 irreducible k-points. The sums over the Fermi surface are at 300 K, without spin–orbit coupling. The plasma frequency is Drude's, unscreened. All electrons are taken to have one mean free path λ, which isn't calculated. Correlations that make electrons heavier are left out."], "values": {"plasma_frequency_eV": 3.95, "rms_fermi_velocity_1e5_m_per_s": 2.72, "resistivity_times_mean_free_path_1e-16_ohm_m2": 9.52, "lowest_plasma_frequency_eV": 3.4, "highest_plasma_frequency_eV": 4.76, "resistivity_times_mean_free_path_along_best_axis_1e-16_ohm_m2": 7.35, "resistivity_times_mean_free_path_along_worst_axis_1e-16_ohm_m2": 11.3}, "structure": {"cell": {"a": 4.618, "b": 5.345, "c": 5.982, "alpha": 103.05, "beta": 97.22, "gamma": 106.76}, "sites": [["Rh", "2i", 0.0021, 0.2533, 0.003], ["Rh", "2i", 0.2012, 0.6469, 0.3987], ["Rh", "2i", 0.399, 0.0457, 0.7972], ["Ir", "2i", 0.1915, 0.1439, 0.3975], ["Cu", "2i", 0.4029, 0.5484, 0.8019]], "relaxed_in": "r²SCAN", "starting_structure": "a calculated one from the Alexandria database"}, "ground_state": {"method": "r²SCAN", "program": "dft", "energy_above_hull_meV_per_atom": 47, "magnetic_order": "none"}, "notes_on_the_results": {"notes": ["The plasma frequency is 4.76 eV at 3° from b, 3.56 at 21° from [101] and 3.40 at 11° from [10−1], with a root mean square of 3.95. On their own k-mesh, these sums have 1.09 states per eV and atom at the Fermi level.", "The resistivity times λ is 7.35 × 10⁻¹⁶ Ω m² at 4° from b, 11.0 at 21° from [101] and 11.3 at 6° from [10−1], with a harmonic mean of 9.52."]}, "run_times": {"this_property": ["r²SCAN single point with band energies, 32 runs (10 atoms, 378 k-points): from 14 s (bands at 320 k-points) to 61 s (bands at 831 k-points) on 16 vCPUs, summing to 15 min.", "BoltzTraP2, band interpolation and Boltzmann transport, 3 runs (10 atoms, 11 bands): from 5 s (282 irreducible k-points) to 19 s (2,211 irreducible k-points) on 4 vCPUs (AMD EPYC), summing to 30 s.", "BoltzTraP2, band interpolation and Boltzmann transport, 2 runs (10 atoms, 11 bands): 84 s (6,651 irreducible k-points) and 10 min (13,828 irreducible k-points) on 32 vCPUs (AMD EPYC).", "Together these used 10 vCPU-hours."]}}